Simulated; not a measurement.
{"formula": "Cs3In2Br9", "space_group": "P6_3/mmc", "property": "lattice thermal conductivity", "of": {"temperature_K": 600}, "method": {"name": "the phonons' Boltzmann equation with three-phonon, four-phonon and isotope scattering, and wave-like tunnelling between branches, on forces from r²SCAN+rVV10", "program": "The DFT code, phono3py 4.13 and FourPhonon 1.3, with our own scripts for the force constants", "known_error": "In our tests near 300 K, some in PBEsol, crystals that were too anharmonic for this method or had imaginary modes came out at 0.3 to 4 times the measured value."}, "notes": ["The crystal is taken as perfectly ordered, and any mixing of its elements on one kind of site, as in a solid solution, would usually lower the conductivity, and greatly if their masses differ widely.", "An element's sites are numbered in the order in which the structure lists them.", "Wavevectors q are in the reciprocal axes of the conventional cell.", "The remaining notes are on the crystal's structure and ground state.", "The gap of a halide in r²SCAN+rVV10 is typically 25 to 35% too narrow, by our tests."], "caution": "Some of these results are doubtful; see the notes after them.", "values": {"conductivity_W_per_m_K": null}, "structure": {"cell": {"a": 7.658, "c": 19.155}, "sites": [["Cs", "2b", 0, 0, 0.25], ["Cs", "4f", "1/3", "2/3", 0.0768], ["In", "4f", "1/3", "2/3", 0.6528], ["Br", "6h", 0.5073, 0.0146, 0.25], ["Br", "12k", 0.1645, 0.329, 0.5853]], "relaxed_in": "r²SCAN+rVV10", "starting_structure": "a calculated one from the Materials Cloud three-dimensional crystals database, as copied in the data set Massive Atomic Diversity"}, "ground_state": {"method": "r²SCAN+rVV10", "program": "dft", "energy_above_hull_meV_per_atom": 0, "magnetic_order": "none"}, "notes_on_the_results": {"notes": ["The conductivity isn't settled, since in displacements as large as thermal motion's at 600 K the cubic forces are 36.1% of the harmonic ones, and we trust force constants of the lattice at rest only up to 30%. The fitted force constants give no imaginary phonon.", "Its phonons' widths are on average 21.1% of their frequencies, counting none as over 100%, where we trust this perturbation theory only up to 8%. Without four-phonon scattering, whose calculated rates are unsure once they are so high, the mean width would be 12.2%. The solution itself came to 0.23 W/(m K), as a mean over directions. That and the figures below may be far off, and count as no values. In our tests, crystals that were too anharmonic mostly came out at 0.4 to 0.9 times their measured conductivities, but CuI at 4 times. The force constants were fitted to the forces in 46 randomly displaced supercells, with Born charges found by perturbation theory with r²SCAN.", "By direction, the solution came to 0.22 W/(m K) in the plane of a and b, and 0.24 along c.", "The heat capacity is 1.19 MJ/(m³ K). In displacements as large as classical thermal motion's, the cubic forces are 36% of the harmonic ones. The strongest bonds set that figure, which says little of a loosely held atom. Over all the modes, most of which carry little heat, the phonons' widths are on average 21.1% of their frequencies, and would be 12.2% without four-phonon scattering. Four-phonon collisions make 24% of the scattering of those that carry the heat.", "Half of the heat is carried by phonons below 19 cm⁻¹, and nine tenths below 50, in a spectrum that reaches 224 and whose widest gap runs from 159 to 192. Half is carried by free paths of over 3.5 nm, in modes that hold 0.79% of the heat capacity. Half is carried by phonons that are faster than 1.2 km/s, and half by those that live longer than 2.6 ps. These medians follow whichever modes still carry the heat, so more scattering can raise them.", "By frequency, in steps of 20 cm⁻¹ from zero, the shares of the heat are 53, 35, 4, 2, 1 and 1%, with 5% above 120. By branch, counted from the lowest at each wavevector, the first 6 carry 16, 22, 14, 8, 17 and 3%, and the other 78 together 21%.", "These are the 8 modes with the largest shares of the heat on this mesh of 243 wavevectors, each with its number of equivalent wavevectors, its frequency, speed and lifetime, and their joint share: branch 3 at q = (1/9, 0, 0), ×6, 14 cm⁻¹, 2.5 km/s, 7.5 ps, 8.5%; branch 5 at q = (1/9, 0, 1/3), ×12, 18 cm⁻¹, 2.1 km/s, 4.1 ps, 6.5%; branch 2 at q = (1/9, 0, 1/3), ×12, 13 cm⁻¹, 1.5 km/s, 6.9 ps, 5.4%; branch 5 at q = (0, 0, 1/3), ×2, 15 cm⁻¹, 2.4 km/s, 8.3 ps, 3.8%; branch 2 at q = (1/9, 0, 0), ×6, 8 cm⁻¹, 1.3 km/s, 10 ps, 3.5%; branch 1 at q = (1/9, 0, 1/3), ×12, 10 cm⁻¹, 1.2 km/s, 6.0 ps, 3.3%; branch 1 at q = (1/9, 0, 0), ×6, 6 cm⁻¹, 1.1 km/s, 13 ps, 2.7%; branch 2 at q = (1/9, 1/9, 1/3), ×12, 15 cm⁻¹, 1.4 km/s, 4.3 ps, 2.2%. The modes nearest Γ also stand for the longer waves that the mesh misses, so their shares, and those of the lowest frequencies, depend on the mesh. The four-phonon rates are sampled at random, so the lifetime and share of a mode that is scattered mostly that way can be far off.", "It would be 18% higher without four-phonon scattering, the same with one isotope of each element, and the same by relaxation times, which treat every collision as resisting the flow. Tunnelling between modes gives 57% of it, or 0.13 W/(m K), which is left out of the shares of the heat above. Our own correction for the longest sound waves, which phono3py's mesh samples poorly, gives 6% of the conductivity. In grains of 100 nm, whose walls scatter every phonon, it is 0.22 W/(m K), or 96% as much. That includes 0.13 W/(m K) of tunnelling, which was calculated again with the walls' scattering added to the modes' widths. Of the heat in those grains, tunnelling aside, half is carried below 20 cm⁻¹ and nine tenths below 53, and the lowest three branches carry 50%. With tunnelling, the conductivity within such a grain is 0.21 W/(m K) along a, 0.21 along b and 0.24 along c. Tunnelling isn't calculated again for the mean values without four-phonon scattering and with one isotope of each element, but is held at 0.13 W/(m K).", "By the fitted force constants, the lowest optical mode at Γ is 18 cm⁻¹, moving the atoms mostly perpendicular to c, with 55% of its kinetic energy on Br (51% on Br2), 34% on Cs (34% on Cs2) and 11% on In; and the lowest mode of the waves that double the cell, at A, is 10 cm⁻¹, moving the atoms mostly perpendicular to c, with 54% of its kinetic energy on Br (37% on Br2 and 17% on Br1), 30% on Cs (21% on Cs2) and 16% on In. Under 40 cm⁻¹ the fit can be off by tens of cm⁻¹, and can hide a weak instability. A mode can be low because its atoms are heavy, so these shares needn't show which atom is held most loosely.", "At 600 K its phonons are strongly damped. Heat then also shifts their frequencies, which is left out, and can change the value by a third or more.", "A separate calculation of its harmonic spectrum, by frozen waves, found no imaginary mode at its own wavevectors."]}, "run_times": {"this_property": ["Drawing of randomly displaced supercells: 2 s on 4 vCPUs (AMD EPYC).", "r²SCAN+rVV10 single point, 50 runs: from 8 s (84 atoms, 1 k-point) to 41 s (140 atoms, 2 k-points) on 16 vCPUs (AMD EPYC), summing to 15 min.", "r²SCAN DFPT permittivity and Born charges with their ground state (28 atoms, 32 k-points, further k-points of its own for the field's response): 46 s on 16 vCPUs (AMD EPYC).", "phono3py and FourPhonon, phonon Boltzmann transport with three-phonon scattering and randomly sampled four-phonon processes, after a fit of force constants to given forces (28 atoms, 243 three-phonon q-points): 4.1 min on 16 vCPUs (AMD EPYC).", "Together these used 5.4 vCPU-hours."]}}